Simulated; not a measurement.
{"formula": "CaSnGe", "space_group": "Cmcm", "property": "Bader charges", "method": {"name": "r²SCAN, with Bader's analysis of the density", "program": "our DFT code", "known_error": "In our tests on over 100 crystals, our DFT code's and VASP's mean charges of an element differed by 0.01 e in the median, and by about 0.3 e at most, in perchlorates, where our DFT code's match a calculation with all the electrons."}, "notes": ["A Bader charge is not an oxidation state: in a salt it's usually smaller, and in an alloy it also counts how the atoms share the space.", "Our own script averages the atoms' charges, and gives any maximum of the density on a bond between two like atoms of a non-metal or metalloid to those atoms.", "Electrons between the atoms, as in an electride, count as an atom's unless the density has a maximum there.", "The values leave out spin–orbit coupling."], "structure": {"cell": {"a": 4.294, "b": 17.652, "c": 4.037}, "sites": [["Ca", "4c", 0, 0.0935, 0.25], ["Sn", "4c", 0, 0.2834, 0.25], ["Ge", "4c", 0, 0.455, 0.25]], "relaxed_in": "r²SCAN", "starting_structure": "a calculated one from the Alexandria database"}, "values": {"mean_charges_e": {"Ca": 1.37, "Sn": -0.38, "Ge": -0.99}, "mean_basin_volumes_Å3": {"Ca": 14.8, "Sn": 33.1, "Ge": 28.6}}, "ground_state": {"method": "r²SCAN", "program": "our DFT code", "energy_above_hull_meV_per_atom": 104, "magnetic_order": "none"}, "run_times": {"this_property": ["Our DFT code, r²SCAN single point with Bader charges (6 atoms, 540 k-points): 39 s on 4 vCPUs (Intel Xeon)."]}}